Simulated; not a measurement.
{"formula": "Cs2Dy2NpS6", "space_group": "C2/m", "property": "orbital make-up of the electronic states", "method": {"name": "r²SCAN+rVV10, with Löwdin's projections of the states", "program": "our DFT code", "known_error": "In our tests on 61 crystals, our DFT code and VASP agreed within 0.05 eV on a centre and 1 point on a share nine times in ten, but another choice of orbitals often changes a share by 10 to 60% of itself, and typically moves a centre by 0.1 eV, or by 0.3 for an early metal's d and 0.7 for a metal's p."}, "notes": ["Our DFT code projects the states on free atoms' orbitals, made orthogonal by Löwdin's method, and our own script averages over energy, so counts and shares are approximate.", "A shell's centre is the mean energy of the middle 80% of its filled states, over all its element's atoms, and its marks are the means around their 10% and 90% points. Its count includes its share of the bonds, so a formally empty shell has one too.", "Energies are from the valence-band top, and states are counted down to −12 eV, or −17 for Cs 5p, Dy 5d, Np 6d and S 3p. A shell may have gaps between its marks, so its centre is a mean and needn't be a level. Weight in a distant band can pull a mark far out, and the centre too.", "In reality the 5f states of Np are much changed by spin–orbit coupling and by correlation, which are left out, so their figures are only a rough guide.", "The shares of the highest filled and the lowest empty state are means over any states that are degenerate with them. Those within 0.3 eV can differ, since a flatter band nearby can outweigh that state.", "The rest of the states lies in shells that aren't named, such as most elements' outer s, or in no orbital, as between the atoms. Most metals' empty p shells aren't projected on, so their neighbours' counts and shares take in part of that weight.", "The empty d shell of Cs isn't projected on, so the other atoms' shares take in part of that weight.", "The d shells of Dy and Np are wide enough to take in part of the neighbours' states, so their weight in the filled states can be too high.", "These states are calculated without spin–orbit coupling, which would split Cs 5p.", "The remaining notes are on the crystal's structure and ground state.", "Dy is calculated as trivalent, with its 4f electrons held in the core, so their moment and levels are left out. Its PAW file is pslibrary's, regenerated with an added f projector that was set by agreement with VASP.", "A partly filled 5f shell has several states in r²SCAN, and a calculation can end in one that is up to 0.1 eV per atom above the lowest, with another gap and another ranking of the magnetic orders.", "The ground state's moments on neptunium are the spins alone, without the orbital moments that spin–orbit coupling brings. The real moments on neptunium, and their order, may be quite different, or they may vanish.", "r²SCAN puts the filled 5f levels of neptunium too high and the empty ones too low, so the real gap may be much wider than r²SCAN's.", "With spin–orbit coupling a gap in r²SCAN+rVV10 is usually too narrow, so it needn't be nearer the real one than the gap without.", "The ground state's values with spin–orbit coupling are our DFT code's without it, plus the changes that VASP finds in r²SCAN, since our DFT code can't add it with our PAW files that hold 4f electrons in the core.", "r²SCAN+rVV10 can choose the wrong magnetic order, or give one to a crystal that really has none."], "caution": "The crystal's structure or ground state is in some doubt; see the notes after the results.", "values": {"filled_shells": {"Cs 5p": {"electrons_per_atom": 6.0, "centre_eV": -8.12, "lower_mark_eV": -8.6, "upper_mark_eV": -7.8}, "Dy 5d": {"electrons_per_atom": 1.8, "centre_eV": null, "lower_mark_eV": null, "upper_mark_eV": -1.4}, "Np 6d": {"electrons_per_atom": 2.3, "centre_eV": null, "lower_mark_eV": null, "upper_mark_eV": -1.7}, "Np 5f": {"electrons_per_atom": 3.9, "centre_eV": -0.54, "lower_mark_eV": -1.8, "upper_mark_eV": -0.1}, "S 3p": {"electrons_per_atom": 4.8, "centre_eV": -1.84, "lower_mark_eV": -3.0, "upper_mark_eV": -0.9}}, "shares_within_0.3_eV_of_the_valence_band_top_percent": {"Np 5f": 77, "S 3p": 20, "Dy 5d": 2, "the rest": 1}, "shares_within_0.3_eV_of_the_conduction_band_bottom_percent": {"Np 5f": 78, "S 3p": 11, "Dy 5d": 7, "the rest": 3}, "shares_of_the_highest_filled_state_percent": {"Np 5f": 72, "S 3p": 25, "Dy 5d": 2, "the rest": 1}, "shares_of_the_lowest_empty_state_percent": {"Np 5f": 79, "Dy 5d": 11, "S 3p": 6, "the rest": 3}}, "structure": {"cell": {"a": 6.935, "b": 12.01, "c": 8.503, "beta": 106.14}, "sites": [["Cs", "4g", 0, 0.1686, 0], ["Dy", "4h", 0, 0.3335, 0.5], ["Np", "2c", 0, 0, 0.5], ["S", "4i", 0.2676, 0, 0.3216], ["S", "8j", 0.225, 0.1648, 0.6786]], "relaxed_in": "r²SCAN+rVV10", "starting_structure": "a calculated one from the Alexandria database"}, "ground_state": {"method": "r²SCAN+rVV10", "program": "our DFT code", "energy_above_hull_meV_per_atom": 0, "magnetic_order_without_4f_moments": "antiferromagnetic", "kind_of_order_is_decided_in_this_method": false}, "notes_on_the_results": {"notes": ["Part of Dy 5d lies far down, among the s bands, which pull its lower mark down to −11.5 eV, and can pull its centre too, which comes out at −3.22 eV, so neither is given as a value.", "Part of Np 6d lies far down, among the s bands, which pull its lower mark down to −11.7 eV, and can pull its centre too, which comes out at −3.98 eV, so neither is given as a value.", "The highest energy at which Cs 5p holds most of the states is −7.77 eV, and the next band begins 4.15 eV above that.", "The remaining notes are on the crystal's structure and ground state.", "The magnetic order is undecided, since the lowest states are too close to rank with confidence.", "The gap depends on the order: in r²SCAN+rVV10 and on the same k-points, another state, with a net moment of 3.0 μB per formula unit, has a gap that is 0.10 eV narrower.", "The ground state's band edges weren't searched for again with spin–orbit coupling, so its gap with that may be too wide."]}, "run_times": {"this_property": ["Our DFT code, r²SCAN+rVV10 single point with density of states (22 atoms, 36 k-points, 315-point k-mesh for the density of states, spin-polarised): 3.6 min on 16 vCPUs (Intel Xeon)."]}}